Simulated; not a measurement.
{"formula": "EuFe4Cm3O12", "space_group": "Pm", "property": "relaxed structure and formation energy", "method": {"name": "r²SCAN+U (U = 2.5 eV on Fe)", "program": "dft", "known_error": "On oxides and halides with a U in our tests, it missed measured formation enthalpies by 0.03 eV per atom and volumes by 1% on average."}, "notes": ["DFT took every step of the relaxation. No distortion of lower symmetry was looked for, except any that an order of spins or orbitals brings, so the crystal may be unstable against one.", "The values with spin–orbit coupling rest on a further run, with no atom moved and the spins started along c. All the others leave it out. With Pa to Cm we haven't tested the coupling's effect on the formation energy against measurement, and it can differ much between functionals and between programs.", "The hull is built from a list of measured and predicted phases of these elements, in the same method. Most of those were relaxed by a learned potential and then loosely by DFT, which in a few left the potential's cell as it was.", "The energies of the metals with a U, and of O₂, F₂ and Cl₂, each have a shift that is fitted to measured formation enthalpies.", "The density takes Cm's mass number as 247.", "A label such as Fe1 counts that element's sites, in the structure's order.", "Our list of phases has no other structure of this formula, so none was compared.", "Nearly all the compounds of Cm from which the hull is built are copies of like elements' compounds, so a missing competing phase is likelier than usual.", "r²SCAN puts Eu's filled 4f levels too high, which narrows the gap of a compound of divalent Eu or closes it, and its volume can be 5% too small. It also binds trivalent Eu too weakly, by about 0.6 eV for each Eu atom beyond its usual error, in our test against measurement.", "Curium has no stable isotope, so this crystal is radioactive.", "Beside the open 4f shell of trivalent Ce, Eu or Yb, the gap in r²SCAN+U usually opens at the 4f levels, and was 4 to 8 times too narrow in our tests on five oxides.", "With spin–orbit coupling a gap in r²SCAN+U is usually too narrow, so it needn't be nearer the real one than the gap without.", "r²SCAN+U can choose the wrong magnetic order, or give one to a crystal that really has none."], "caution": "Some of these results are doubtful; see the notes after them.", "structure": {"cell": {"a": 5.416, "b": 7.75, "c": 5.618, "beta": 90.19}, "sites": [["Eu", "1a", 0.0046, 0, -0.0043], ["Fe", "2c", 0.0131, 0.2491, 0.4407], ["Fe", "2c", 0.5149, 0.2495, 0.9423], ["Cm", "1a", 0.5281, 0, 0.4989], ["Cm", "1b", 0.0286, 0.5, 0.884], ["Cm", "1b", 0.4993, 0.5, 0.3848], ["O", "1a", 0.1078, 0, 0.4121], ["O", "1a", 0.4179, 0, 0.9126], ["O", "1b", 0.6081, 0.5, 0.9695], ["O", "1b", 0.9191, 0.5, 0.4696], ["O", "2c", 0.214, 0.2982, 0.1432], ["O", "2c", 0.312, 0.2996, 0.6443], ["O", "2c", 0.7131, 0.2008, 0.2407], ["O", "2c", 0.8132, 0.1995, 0.7409]], "relaxed_in": "r²SCAN+U (U = 2.5 eV on Fe)", "before_relaxation": {"source": "a guess, made by putting other elements into another crystal's structure, with its cell estimated from like compounds, by learned potentials and a fit to DFT's volumes", "space_group": "Pm", "cell": {"a": 5.392, "b": 7.743, "c": 5.661, "beta": 90}, "sites": [["Eu", "1a", 0, 0, 0], ["Fe", "2c", 0.0124, 0.25, 0.4395], ["Fe", "2c", 0.5145, 0.2504, 0.9423], ["Cm", "1a", 0.5303, 0, 0.507], ["Cm", "1b", 0.031, 0.5, 0.8741], ["Cm", "1b", 0.4967, 0.5, 0.3766], ["O", "1a", 0.1163, 0, 0.4151], ["O", "1a", 0.4187, 0, 0.9094], ["O", "1b", 0.619, 0.5, 0.976], ["O", "1b", 0.9089, 0.5, 0.4743], ["O", "2c", 0.2085, 0.3056, 0.1399], ["O", "2c", 0.3151, 0.3054, 0.6412], ["O", "2c", 0.7033, 0.1992, 0.2487], ["O", "2c", 0.8132, 0.1994, 0.7416]]}}, "values": {"formation_energy_eV_per_atom": -2.666, "energy_above_hull_meV_per_atom": 0, "band_gap_eV": 0.21, "gap_is_direct": false, "least_direct_gap_eV": 0.29, "density_g_per_cm3": 9.21, "volume_Å3_per_atom": 11.79, "magnetic_order": "ferrimagnetic", "kind_of_order_is_decided_in_this_method": true, "net_moment_μB_per_formula_unit": 13.0, "formation_energy_with_spin_orbit_eV_per_atom": -2.659, "band_gap_with_spin_orbit_eV": 0.0, "dimensions_of_bonding": 3, "is_polar": true, "nearest_neighbours_Å": {"Fe–O": 2.0, "Eu–O": 2.29, "Cm–O": 2.32}, "neighbours": {"Eu": "8 O at 2.29 to 2.70 Å [1 more O at 3.21 Å]", "Fe1 and Fe2": "6 O at 2.00 to 2.04 Å [FeO₆ octahedron]", "Cm1, Cm2 and Cm3": "8 O at 2.32 to 2.73 Å [1 more O at 3.17 to 3.18 Å]", "O1 and O2": "2 Fe at 2.00 to 2.01 Å (148 to 149° apart), 1 Cm at 2.33 to 2.40 Å and 1 Eu at 2.29 to 2.40 Å", "O3 and O4": "2 Fe at 2.01 to 2.02 Å (149 to 150° apart) and 2 Cm at 2.32 to 2.41 Å", "O5": "2 Fe at 2.02 and 2.03 Å (149° apart), 2 Cm at 2.36 and 2.58 Å and 1 Eu at 2.70 Å", "O6": "2 Fe at 2.02 and 2.04 Å (149° apart) and 3 Cm (1 at 2.36, 1 at 2.57 and 1 at 2.73 Å)", "O7": "2 Fe at 2.01 and 2.02 Å (149° apart), 2 Cm at 2.35 and 2.72 Å and 1 Eu at 2.61 Å", "O8": "2 Fe at 2.01 and 2.04 Å (149° apart), 1 Eu at 2.35 Å and 2 Cm at 2.57 and 2.72 Å"}, "shortest_distances_of_other_pairs_Å": {"Fe–Cm": 3.15, "Eu–Fe": 3.16, "Cm–Cm": 3.79, "Eu–Cm": 3.8, "Fe–Fe": 3.86}, "lowest_mixture_of_other_formulas": [{"formula": "FeCmO3", "space_group": "Pnma", "share_of_atoms": 0.75, "formation_energy_eV_per_atom": -2.718, "structure_is_by_analogy": true}, {"formula": "Eu3Fe5O12", "space_group": "Ia-3d", "share_of_atoms": 0.2, "formation_energy_eV_per_atom": -2.333, "structure_is_from": "the Materials Project"}, {"formula": "Eu2O3", "space_group": "Ia-3", "share_of_atoms": 0.05, "formation_energy_eV_per_atom": -3.226}], "energy_above_that_mixture_meV_per_atom": 0}, "notes_on_the_results": {"notes": ["Through its 8 O, Eu shares faces with 2 Fe, edges with 4 Fe and 4 Cm, and corners with 2 Fe and 6 Cm. Through its 6 O, Fe1 shares faces with 1 Eu and 1 Cm, edges with 4 Cm, and corners with 1 Eu, 6 Fe (Fe–O–Fe 149°) and 1 Cm. Through its 6 O, Fe2 shares faces with 2 Cm, edges with 2 Eu and 2 Cm, and corners with 6 Fe (Fe–O–Fe 148 to 150°) and 2 Cm. Through its 8 O, Cm1 shares faces with 2 Fe, edges with 2 Eu, 4 Fe and 2 Cm, and corners with 2 Eu, 2 Fe and 4 Cm. Through its 8 O, Cm2 shares faces with 2 Fe, edges with 2 Eu, 4 Fe and 2 Cm, and corners with 2 Fe and 6 Cm. Through its 8 O, Cm3 shares faces with 2 Fe, edges with 4 Fe and 4 Cm, and corners with 4 Eu, 2 Fe and 2 Cm.", "The formation energy is relative to distorted bcc Eu (antiferromagnetic in r²SCAN), Fe's fitted energy, antiferromagnetic distorted double hcp Cm and O₂'s fitted energy.", "The relaxed crystal is itself among the listed phases, one built by analogy with a form of Gd₃YFe₄O₁₂.", "Its Eu has a moment of about 6 μB, which marks it as trivalent, or nearly so. The real trivalent ion has no moment in its ground state, since its orbital moment, which is left out here, cancels its spin. r²SCAN+U also puts its one empty majority-spin 4f level at or just above the Fermi level, which closes any real gap or makes it far too narrow.", "Occupations of the d shells' natural orbitals, out of 1 for each spin, with U = 2.5 eV on Fe: Fe1, majority 1.00 × 3, 0.99 × 2 and minority 0.28, 0.27, 0.10 × 2, 0.09; Fe2, majority 1.00 × 3, 0.99 × 2 and minority 0.28, 0.27, 0.10, 0.09 × 2.", "The electrons with a U may settle in several states, and this is the lowest that a search found in this cell.", "The band gap is indirect, from a point near k = (0.11, 0.43, 0.48) to the zone-boundary point k = (0.5, 0.5, −0.5). Both edges of the gap belong to the majority spin. The least direct gap within one spin lies at a point near k = (0.25, 0.44, 0.36). Here k is in the reciprocal axes of the conventional cell.", "With spin–orbit coupling any gap is at most 0.05 eV."]}, "run_times": {"relaxation_and_ground_state": ["r²SCAN+U single point, 5 runs (20 atoms, spin-polarised): from 2.5 min (24 k-points, light settings) to 19 min (36 k-points) on 4 vCPUs (Intel Xeon), summing to 36 min.", "r²SCAN+U single point, 79 runs (spin-polarised): from 61 s (20 atoms, 108 k-points, light settings) to 14 min (20 atoms, 378 k-points) on 16 vCPUs, summing to 4.2 h.", "r²SCAN+U search for the lowest filling of the orbitals, 2 runs (20 atoms, 12 k-points, spin-polarised, light settings): 1.7 to 7.4 min each on 4 vCPUs (Intel Xeon).", "r²SCAN+U relaxation, 4 runs (spin-polarised): from 6.2 min (20 atoms, 72 k-points, 6 steps) to 62 min (40 atoms, 100 k-points, 9 steps) on 16 vCPUs (Intel Xeon), summing to 1.7 h.", "r²SCAN+U single point with band energies, 4 runs (20 atoms, spin-polarised): from 2.9 min (60 k-points, bands at 20 k-points) to 11 min (168 k-points, bands at 278 k-points) on 16 vCPUs (Intel Xeon), summing to 31 min.", "r²SCAN+U+SOC single point with band energies (20 atoms, 60 k-points, bands at 20 k-points): 28 min on 16 vCPUs (Intel Xeon).", "Together these used 112 vCPU-hours."]}}